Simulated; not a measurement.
{"formula": "BiCdO2At", "space_group": "P2_1/m", "property": "spin–orbit splittings at the band edges", "method": {"name": "r²SCAN with spin–orbit coupling", "program": "dft", "known_error": "In our tests on 11 semiconductors with no atom heavier than tellurium, r²SCAN's split-off energies were typically 5% under the measured ones (in Carrier and Wei, arXiv:cond-mat/0403409), while its gaps are usually too narrow, and its spin splittings have had only one test against measurement (Sakano et al., arXiv:1205.3005)."}, "notes": ["The bands, and so the gap, were made self-consistent with spin–orbit coupling, with no atom moved.", "The crystal has an inversion, which with time reversal keeps every level twofold, so no band's spins are split.", "Coordinates of k are in the reciprocal axes of the conventional cell.", "The remaining notes are on the crystal's structure and ground state.", "Nearly all the compounds of At from which the hull is built are copies of like elements' compounds, so a missing competing phase is likelier than usual.", "Spin–orbit coupling, left out unless a result names it, is strong in At. In our r²SCAN tests it raised four astatides' formation energies by 0.2 eV per At atom, lowered KAtF₄'s by as much, and narrowed the astatides' gaps by up to 0.9 eV.", "The gap of an oxide of Zn, Cd, In or tetravalent Sn in r²SCAN+rVV10 is often half the real one.", "With spin–orbit coupling a gap in r²SCAN+rVV10 is usually too narrow, so it needn't be nearer the real one than the gap without."], "values": {"r²SCAN_gap_without_the_coupling_eV": 2.01, "r²SCAN_gap_with_the_coupling_eV": 1.21, "valence_top_at": "zone-boundary point k = (0.5, 0, 0)", "conduction_bottom_at": "zone-boundary point k = (0, 0, 0.5)", "valence_spin_splitting_meV": 0, "valence_spin_splitting_coefficient_α_eV_Å": 0, "conduction_spin_splitting_meV": 0, "conduction_spin_splitting_coefficient_α_eV_Å": 0}, "structure": {"cell": {"a": 7, "b": 4.24, "c": 7.7, "beta": 98.14}, "sites": [["Bi", "2e", 0.1625, 0.25, 0.3979], ["Cd", "2e", 0.1278, 0.25, 0.893], ["O", "2e", -0.0083, 0.25, 0.1428], ["O", "2e", 0.9618, 0.25, 0.5978], ["At", "2e", 0.5131, 0.25, 0.7822]], "relaxed_in": "r²SCAN+rVV10", "starting_structure": "a guess, made by putting other elements into another crystal's structure, with its cell estimated from like compounds, by learned potentials and a fit to DFT's volumes"}, "ground_state": {"method": "r²SCAN+rVV10", "program": "dft", "energy_above_hull_meV_per_atom": 7, "magnetic_order": "none"}, "notes_on_the_results": {"notes": ["Without the coupling, the valence edge at Γ has three levels within 613 meV. With it, the second pair of levels there lies 881 meV lower than the first, and the third 1.17 eV lower. The closest fit to one threefold level has a split-off energy of 906 meV, with the reverse of the coupling's sign in p orbitals. That doesn't count as a value, since levels so far apart may be unrelated, and fit by chance.", "Without the coupling, the conduction edge isn't a threefold level that lies clear of the other bands, so it gets no split-off energy."]}, "run_times": {"this_property": ["r²SCAN single point, 2 runs (10 atoms): 8 s (48 k-points) and 37 s (180 k-points) on 4 vCPUs (Intel Xeon).", "r²SCAN single point with band energies (10 atoms, 48 k-points, bands at 114 k-points): 12 s on 16 vCPUs (Intel Xeon).", "r²SCAN single point with band energies, 2 runs (10 atoms, 48 k-points): 20 s (bands at 20 k-points) and 35 s (bands at 56 k-points) on 4 vCPUs (Intel Xeon).", "r²SCAN+SOC single point with band energies (10 atoms, 48 k-points, with a search for the band edges over many further k-points): 4.0 min on 16 vCPUs (Intel Xeon).", "Together these used 74 vCPU-minutes."]}}